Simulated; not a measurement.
{"formula": "YBiPuO2", "space_group": "I4mm", "property": "plasma frequency and Fermi velocity", "method": {"name": "r²SCAN", "program": "The DFT code and BoltzTraP2 26.3.1", "known_error": "In our tests on 28 metals, its plasma frequencies missed the measured ones by 13% in the median and were mostly too high, most of all in the magnets Fe and FeSn, at 1.7 and 2.6 times the measured."}, "notes": ["BoltzTraP2 interpolated the bands from 4016 irreducible k-points. The sums over the Fermi surface are at 300 K, without spin–orbit coupling, averaged over magnetic domains. The plasma frequency is Drude's, unscreened. All electrons are taken to have one mean free path λ, which isn't calculated. Correlations that make electrons heavier are left out.", "In reality an actinide's 5f bands are much changed by spin–orbit coupling and by correlation, which are left out, so these figures are only a rough guide wherever those bands reach the Fermi level.", "These are the figures of the magnetic order that is given, and can change much with that order.", "The remaining notes are on the crystal's structure and ground state.", "A partly filled 5f shell has several states in r²SCAN, and a calculation can end in one that is up to 0.1 eV per atom above the lowest, with another gap and another ranking of the magnetic orders. In our tests, r²SCAN's volumes for metals with moments on plutonium ran from 6% too small to 10% too large.", "The ground state's moments on plutonium are the spins alone, without the orbital moments that spin–orbit coupling brings. The real moments on plutonium, and their order, may be quite different, and in many such metals they vanish.", "DFT can miss strong correlation in the 5f bands of plutonium, so the real states at the Fermi level may be quite different.", "Without a U, r²SCAN can turn an insulating oxide or halide with moments into a metal.", "r²SCAN can give a metal moments that are too large, or that the real one lacks, and can choose the wrong order."], "caution": "The crystal's structure or ground state is in some doubt; see the notes after the results.", "values": {"plasma_frequency_eV": 3.66, "rms_fermi_velocity_1e5_m_per_s": 4.55, "resistivity_times_mean_free_path_1e-16_ohm_m2": 24.4, "lowest_plasma_frequency_eV": 0.58, "highest_plasma_frequency_eV": 4.46, "resistivity_times_mean_free_path_along_best_axis_1e-16_ohm_m2": 16.9, "resistivity_times_mean_free_path_along_worst_axis_1e-16_ohm_m2": 215, "spin_polarisation_of_current_percent": -51}, "structure": {"cell": {"a": 3.907, "c": 13.418}, "sites": [["Y", "2a", 0, 0, 0], ["Bi", "2a", 0, 0, 0.336], ["Pu", "2a", 0, 0, 0.6731], ["O", "4b", 0, 0.5, 0.0823]], "relaxed_in": "r²SCAN", "starting_structure": "a calculated one from the Alexandria database"}, "ground_state": {"method": "r²SCAN", "program": "dft", "energy_above_hull_meV_per_atom": 2, "magnetic_order": "ferromagnetic", "kind_of_order_is_decided_in_this_method": false}, "notes_on_the_results": {"notes": ["The plasma frequency is 4.46 eV in the ab plane and 0.58 along c, with a root mean square of 3.66.", "The resistivity times λ is 16.9 × 10⁻¹⁶ Ω m² in the ab plane and 215 along c, with a harmonic mean of 24.4.", "The mean plasma frequency is 1.81 eV for the majority spin and 3.18 eV for the minority spin, which add in squares. In these sums the two spins have 0.43 and 0.07 states per eV and atom, with root-mean-square velocities of 2.42 and 10.6 × 10⁵ m/s. With one relaxation time, the current's spin polarisation is 51%, in favour of the minority spin.", "The remaining notes are on the crystal's structure and ground state.", "The magnetic order is undecided, since an order that lay near or below parallel spins in rougher runs has no final run on this structure.", "A distortion to a lower symmetry strains the crystal by up to 0.4% and shifts atoms by up to 0.04 Å, which is averaged out in the structure that is given.", "Spin–orbit coupling takes the ground state's density of states at the Fermi level from 0.53 to 0.40 per eV per atom."]}, "run_times": {"this_property": ["r²SCAN single point with band energies, 11 runs (5 atoms, 972 k-points, spin-polarised): from 88 s (bands at 202 k-points) to 2.7 min (bands at 1,004 k-points) on 16 vCPUs (Intel Xeon), summing to 22 min.", "BoltzTraP2, band interpolation and Boltzmann transport, 3 runs (5 atoms, 6 bands): from 12 s (202 irreducible k-points) to 16 s (1,514 irreducible k-points) on 4 vCPUs (Intel Xeon), summing to 40 s.", "BoltzTraP2, band interpolation and Boltzmann transport (5 atoms, 6 bands, 4,016 irreducible k-points): 36 s on 32 vCPUs (AMD EPYC).", "Together these used 6.1 vCPU-hours."]}}